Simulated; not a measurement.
{"formula": "InGeSe3", "space_group": "P-31m", "property": "Seebeck coefficient against doping and temperature", "of": {"carriers": "holes"}, "method": {"name": "Boltzmann equation at a constant relaxation time, on r²SCAN's bands with spin–orbit coupling and without rVV10", "program": "The DFT code and BoltzTraP2 26.3.1"}, "notes": ["BoltzTraP2 interpolated the bands from 188 k-points that symmetry leaves distinct, and misses further points near the edges by about 3 meV.", "Each mass is that of one parabolic band with as many holes and the same conductivity or Seebeck coefficient.", "The values without an axis are for grains of all orientations side by side.", "While one sign of carrier conducts, the coefficient depends on how the relaxation time changes with energy, and not on its length. The second set of values has scattering in proportion to the density of states, which in doped crystals missed measurements by more, nearly always falling short, and sometimes had the wrong sign.", "The highest power factor is sought among the dopings of 10¹⁷ to 10²¹ per cm³ that give the coefficient the carriers' own sign, and leave the Fermi level within 0.5 eV of the gap.", "Doping only moves the Fermi level in the static crystal's bands, which is crude at 10²¹ per cm³. Phonon drag and polarons are left out, and whether the crystal can be so doped or so heated isn't calculated."], "caution": "Some of these results are doubtful; see the notes after them.", "structure": {"cell": {"a": 6.6, "c": 6.79}, "sites": [["In", "2c", "1/3", "2/3", 0], ["Ge", "2e", 0, 0, 0.174], ["Se", "6k", 0.3459, 0, 0.2621]], "relaxed_in": "r²SCAN+rVV10", "starting_structure": "a calculated one, made by putting other elements into a structure from the Materials Project or the Crystallography Open Database and relaxing it with the learned potential PET-OMat"}, "values": {"net_doping_per_cm3": [1e+18, 1e+19, 1e+20, 1e+21], "seebeck_coefficient_microvolt_per_K": {"300 K": [611, 413, 217, 57], "600 K": [683, 484, 287, 107], "900 K": [664, 528, 332, 144]}, "seebeck_coefficient_with_scattering_by_density_of_states_microvolt_per_K": {"300 K": [590, 392, 195, 33], "600 K": [648, 451, 253, 64], "900 K": [-345, 451, 288, 94]}, "seebeck_coefficient_by_axis_microvolt_per_K": {"a": {"300 K": [644, 446, 247, 75], "600 K": [715, 517, 319, 130], "900 K": [648, 556, 359, 165]}, "c": {"300 K": [598, 399, 202, 41], "600 K": [662, 464, 266, 86], "900 K": [677, 506, 309, 122]}}, "conductivity_over_relaxation_time_1e18_per_ohm_m_s": {"300 K": [0.032, 0.31, 3.1, 28], "600 K": [0.029, 0.29, 2.9, 25], "900 K": [0.027, 0.25, 2.5, 22]}, "conductivity_over_relaxation_time_by_axis_1e18_per_ohm_m_s": {"a": {"300 K": [0.014, 0.14, 1.5, 19], "600 K": [0.017, 0.17, 1.7, 19], "900 K": [0.018, 0.17, 1.7, 17]}, "c": {"300 K": [0.067, 0.66, 6.4, 44], "600 K": [0.053, 0.53, 5.2, 39], "900 K": [0.043, 0.42, 4.1, 32]}}, "undoped_seebeck_coefficient_microvolt_per_K": {"600 K": -599, "900 K": -401}, "undoped_seebeck_coefficient_with_scattering_by_density_of_states_microvolt_per_K": {"600 K": -836, "900 K": -545}, "undoped_seebeck_coefficient_by_axis_microvolt_per_K": {"a": {"600 K": -735, "900 K": -479}, "c": {"600 K": -260, "900 K": -198}}, "undoped_conductivity_over_relaxation_time_1e18_per_ohm_m_s": {"600 K": 0.0003, "900 K": 0.015}, "undoped_conductivity_over_relaxation_time_by_axis_1e18_per_ohm_m_s": {"a": {"600 K": 0.00033, "900 K": 0.017}, "c": {"600 K": 0.00026, "900 K": 0.013}}, "undoped_carriers_of_each_sign_per_cm3": {"600 K": 1500000000000000.0, "900 K": 8.1e+16}, "fermi_level_below_the_valence_band_top_eV": {"300 K": [-0.13, -0.07, 0.0, 0.13], "600 K": [-0.3, -0.18, -0.06, 0.12], "900 K": [-0.5, -0.32, -0.14, 0.09]}, "conductivity_mass_in_electron_masses": {"300 K": [0.89, 0.89, 0.9, 1.0], "600 K": [0.97, 0.97, 0.98, 1.1], "900 K": [1.1, 1.1, 1.1, 1.3]}, "seebeck_mass_in_electron_masses": {"300 K": [2.5, 2.5, 2.4, 1.9], "600 K": [2.2, 2.2, 2.1, 2.0], "900 K": [2.0, 2.0, 2.0, 1.9]}, "highest_power_factor_over_relaxation_time_1e10_W_per_m_K2_s": {"300 K": 16, "600 K": 33, "900 K": 47}, "doping_at_that_power_factor_per_cm3": {"300 K": 2e+20, "600 K": 4e+20, "900 K": 7e+20}, "seebeck_coefficient_at_that_power_factor_microvolt_per_K": {"300 K": 160, "600 K": 165, "900 K": 173}, "gap_of_these_bands_eV": 1.05}, "ground_state": {"method": "r²SCAN+rVV10", "program": "dft", "energy_above_hull_meV_per_atom": 0, "magnetic_order": "none"}, "notes_on_the_results": {"notes": ["The undoped crystal's own electrons and holes change the coefficient by 10 μV/K or more up to 10¹⁸ per cm³ at 900 K, and the second set's often at heavier doping and lower temperature too. Those values hang on the gap, and on giving electrons and holes the same relaxation time. r²SCAN usually makes a gap too narrow. HSE06 gives these bands a gap of 1.38 eV.", "The bands have a gap of 1.05 eV, against a gap of 1.06 eV without spin–orbit coupling.", "Within 0.3 eV of their top, the valence bands have maxima at a point near k = (0.39, 0.22, 0.12) (2 valleys), at A (one valley, 0.13 eV lower) and at a point near k = (0.33, 0.33, 0.05) (2 valleys, 0.18 eV lower). Here k is in the reciprocal axes of the conventional cell. Valleys with a barrier of under 15 meV between them count as one.", "The undoped values hang on the gap, and the coefficient above all on the assumption that electrons and holes have the same relaxation time. At 600 and 900 K they hold only for a perfect crystal, since a real one's defects can outnumber so few carriers. At 600 K the coefficient can be tens of μV/K off, since the sums count no state over 18 kT from the Fermi level. At 300 K the gap is too wide for the sums to give them.", "The remaining notes are on the crystal's structure and ground state.", "At its size, the gap in r²SCAN+rVV10 is typically 20 to 40% too narrow, by our tests, and can be under half the real one."], "on_the_method": {"known_error": "In our only tests with gaps over 1 eV in r²SCAN, on three oxides and TiCoSb, whose gaps reach 2.2 eV, it fell short of all 14 measured coefficients, typically by a third."}}, "run_times": {"this_property": ["r²SCAN single point, 2 runs (10 atoms): 8 s (4×4×4 k-mesh) and 12 s (192 k-points) on 4 vCPUs (Intel Xeon 6975P-C).", "r²SCAN single point with band energies, 2 runs (10 atoms, 4×4×4 k-mesh): 3 s (bands at 55 k-points) and 3 s (bands at 42 k-points) on one H100 GPU.", "r²SCAN single point with band energies (10 atoms, 4×4×4 k-mesh, bands at 26 k-points): 4 s on 16 vCPUs (AMD EPYC).", "r²SCAN single point with band energies (10 atoms, 4×4×4 k-mesh, bands at 42 k-points): 18 s on 4 vCPUs (Intel Xeon Platinum 8259CL).", "r²SCAN+SOC single point with band energies, 4 runs (10 atoms, 4×4×4 k-mesh): from 10 s (bands at 3 k-points) to 33 s (bands at 93 k-points) on 16 vCPUs (AMD EPYC), summing to 93 s.", "BoltzTraP2, band interpolation and Boltzmann transport (10 atoms, 10 bands, 188 irreducible k-points): 7 s on 4 vCPUs (AMD EPYC).", "BoltzTraP2, band interpolation and search for valleys (10 atoms, 10 bands, 188 irreducible k-points): 5 s on 4 vCPUs (AMD EPYC).", "Together these used 29 vCPU-minutes and 6 s of an H100."]}}